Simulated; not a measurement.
{"formula": "Fe3IrPd12", "space_group": "P4/mmm", "property": "Mössbauer parameters", "of": {"nucleus": "193Ir"}, "method": {"name": "r²SCAN", "program": "dft", "known_error": "These runs use the DFT code's usual PAW data, as the ground state did."}, "notes": ["The hyperfine field rests on the calculated magnetic order, leaves out its orbital and dipolar parts, which can be as large, and isn't given as a value. It has hardly been tested at this nucleus, and may be several times off.", "Spin–orbit coupling is left out, which can move the gradients at and beside Ir. In our tests it moved some heavy elements' by next to nothing, and Bi's in Bi₂Se₃ by over half.", "The gradients are those of the magnetic state, whose order, uneven filling of the orbitals or slight distortion can give a site a gradient or an asymmetry that the structure's symmetry forbids.", "The remaining notes are on the crystal's structure and ground state.", "r²SCAN puts the magnetic metals Cr, Fe and Co too low in energy beside many of their compounds, so one that has been made can seem unstable, most of all where that element is among its competing phases.", "The magnetic orders were compared without spin–orbit coupling, which is strong on Ir, and can change which is lowest.", "r²SCAN can give a metal moments that are too large, or that the real one lacks, and can choose the wrong order."], "values": {"sites": {"Ir": {"isomer_shift_mm_per_s": -0.16, "quadrupole_splitting_mm_per_s": -0.87, "Vzz_1e21_V_per_m2": -5.63, "asymmetry": 0, "Vzz_axis": "along c", "contact_hyperfine_field_T": null}}}, "structure": {"cell": {"a": 3.865, "c": 15.543}, "sites": [["Fe", "1a", 0, 0, 0], ["Fe", "2g", 0, 0, 0.2476], ["Pd", "1c", 0.5, 0.5, 0], ["Pd", "1d", 0.5, 0.5, 0.5], ["Pd", "2h", 0.5, 0.5, 0.2485], ["Pd", "4i", 0, 0.5, 0.1242], ["Pd", "4i", 0, 0.5, 0.3721], ["Ir", "1b", 0, 0, 0.5]], "relaxed_in": "r²SCAN", "starting_structure": "a guess, made by putting other elements into a known structure and scaling its cell"}, "ground_state": {"method": "r²SCAN", "program": "dft", "energy_above_hull_meV_per_atom": 70, "magnetic_order": "ferromagnetic"}, "notes_on_the_results": {"notes": ["The parameters are for atoms at rest. Velocities are for the γ ray of 73 keV. The splitting has the sign of eQVzz, for the ground level's tabulated quadrupole moment Q of +751 mb (Stone, IAEA, INDC(NDS)-0833, 2021).", "At Ir, a coarser mesh of k-points changes the quadrupole splitting by 0.09 mm/s.", "At Ir the calculation gives a contact hyperfine field of −46.7 T, counted as positive along the crystal's net spin moment.", "By Löwdin's projections in the DFT code, Ir's d orbitals hold 7.94 electrons, and dxy + dx²−y² − (dxz + dyz)/2 − dz² is −0.08, with z along the axis of Vzz. These counts move charge from anions to cations, so they compare only between sites with like neighbours, and to about 0.03 electron. A positive imbalance makes Vzz more positive, but uneven p orbitals, which aren't counted, often outweigh it.", "The isomer shift is against Ir metal, from the density at the nucleus by a straight line that is fitted to the measured shifts of 7 sites. So few sites make the known error itself unsure, and five of them are complex ions, which we calculated in salts of our own choice."]}, "run_times": {"this_property": ["r²SCAN single point with electric field gradients (16 atoms, 864 k-points, spin-polarised): 2.2 min on 16 vCPUs (Intel Xeon).", "r²SCAN single point with electric field gradients on a coarser k-mesh as a check (16 atoms, 392 k-points, spin-polarised): 3.1 min on 4 vCPUs (Intel Xeon).", "r²SCAN single point (16 atoms, 1,152 k-points, spin-polarised): 2.6 min on 16 vCPUs (Intel Xeon).", "Together these used 89 vCPU-minutes."]}}